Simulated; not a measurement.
{"formula": "K2PbCoCl6", "space_group": "P-1", "property": "band gap", "method": {"name": "HSE06, without phonons or spin–orbit coupling, but for the values that name the coupling", "program": "dft", "known_error": "In our tests on 44 magnetic insulators of 3d metals, HSE06 missed the measured gap, mostly an edge of absorption, by 0.7 eV on average, and was usually too wide."}, "notes": ["Whether the gap is direct is judged in the zone of the magnetic cell, which is twice as large as the crystal's primitive cell and folds its bands.", "Excitations within a partly filled d shell can absorb light far below this gap.", "That is with the moments along c, and is only an estimate, since a magnet's band edges may be other states in the two methods.", "The remaining notes are on the crystal's structure and ground state.", "r²SCAN+U+rVV10 can choose the wrong magnetic order, or give one to a crystal that really has none."], "values": {"band_gap_eV": 3.7, "gap_type": "indirect", "least_direct_gap_eV": 3.82, "band_gap_with_spin_orbit_eV": 3.64, "sizes_of_the_largest_moments_within_atomic_spheres_μB": {"Co": 2.69}}, "structure": {"cell": {"a": 7.196, "b": 7.313, "c": 7.123, "alpha": 90.31, "beta": 119.35, "gamma": 118.81}, "sites": [["K", "2i", 0.5051, 0.2716, 0.7468], ["Pb", "1a", 0, 0, 0], ["Co", "1g", 0, 0.5, 0.5], ["Cl", "2i", 0.005, 0.3368, 0.7995], ["Cl", "2i", 0.0712, 0.8262, 0.7], ["Cl", "2i", 0.4651, 0.6829, 0.6918]], "relaxed_in": "r²SCAN+U+rVV10 (U = 2.3 eV on Co)", "starting_structure": "a calculated one from the Alexandria database"}, "ground_state": {"method": "r²SCAN+U+rVV10", "program": "dft", "energy_above_hull_meV_per_atom": 47, "band_gap_eV": 2.84, "band_gap_with_spin_orbit_eV": 2.78, "magnetic_order": "antiferromagnetic"}, "notes_on_the_results": {"notes": ["The gap with spin–orbit coupling is HSE06's, less the 0.06 eV that the coupling takes from the gap in r²SCAN+U+rVV10 on this structure."]}, "run_times": {"this_property": ["HSE06 single point with band energies (20 atoms, 18 k-points, bands at 7 k-points, spin-polarised): 2.6 min on 32 vCPUs (Intel Xeon)."]}}